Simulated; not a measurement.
{"formula": "CuAs2O6", "space_group": "C2/m", "property": "lattice thermal conductivity", "of": {"temperature_K": 300}, "method": {"name": "the phonons' Boltzmann equation with three-phonon, four-phonon and isotope scattering but none by spins, and wave-like tunnelling between branches, on forces from r²SCAN", "program": "The DFT code, phono3py 4.13 and FourPhonon 1.3, with our own scripts for the force constants", "known_error": "In our test of r²SCAN near 300 K on 44 crystals that are bonded in three dimensions, it lay typically 13% above single crystals' measured values and 50% above polycrystals', and one in ten was off by a factor of 2. None of those was a metal or a magnet, or held hydrogen."}, "notes": ["The conductivity is a mean over directions, for the perfect lattice as it is at 0 K, whether or not that survives to this temperature.", "The force constants were fitted to the forces in 78 randomly displaced supercells, with Born charges found by perturbation theory with PBEsol+U, on the crystal as relaxed in that, with a U of 7 eV on Cu.", "The forces are those of the antiferromagnetic state that was calculated, at 0 K. Heat that the spins carry is left out, and so is their scattering of phonons. That scattering would lower the lattice's part, above all where the spins are disordered. In our test at 300 K, MnF₂, MnO and MnTe, and NiO and Fe₂O₃ with a U, came out at 0.7 to 1.4 times their measured conductivities, but Cr₂O₃ at 3.4 times.", "The strongest bonds set the cubic forces' share, which says little of a loosely held atom.", "The carriers' medians are weighted by the heat that each mode carries, and that of the free path needn't be the product of the other two. These medians follow whichever modes still carry the heat, so more scattering can raise them.", "The carriers' speed along a direction is only its part that way, and the figures that name no direction are of the mean.", "Branches are counted from the lowest at each wavevector.", "The phonons' mesh has 990 wavevectors, and a listed mode's share of the heat is that of all its equivalent wavevectors together. The modes nearest Γ also stand for the longer waves that the mesh misses, so their shares, and those of the lowest frequencies, depend on the mesh.", "Tunnelling between branches is in the conductivity, and is left out of the shares of the heat and of the medians.", "The grains' walls are taken to scatter every phonon. The values by axis within one grain include tunnelling.", "The crystal is taken as perfectly ordered, and any mixing of its elements on one kind of site, as in a solid solution, would usually lower the conductivity, and greatly if their masses differ widely.", "An element's sites are numbered in the order in which the structure lists them.", "The heat capacity and the diffusivity too are the vibrations' alone.", "Wavevectors q are in the reciprocal axes of the conventional cell.", "The remaining notes are on the crystal's structure and ground state.", "r²SCAN can choose the wrong magnetic order, or give one to a crystal that really has none."], "caution": "The crystal's structure or ground state is in some doubt; see the notes after the results.", "values": {"conductivity_W_per_m_K": 15, "conductivity_by_axis_W_per_m_K": {"a": 19, "b": 18, "c": 9.0}, "principal_conductivities_W_per_m_K": [8.8, 18, 20], "isotopically_pure_conductivity_W_per_m_K": 16, "conductivity_in_100_nm_grains_W_per_m_K": 9.8, "conductivity_by_axis_within_one_100_nm_grain_W_per_m_K": {"a": 12, "b": 12, "c": 5.6}, "frequency_below_which_heat_is_carried_in_100_nm_grains_cm-1": {"50%": 119, "90%": 356}, "percent_of_heat_by_the_lowest_three_branches_in_100_nm_grains": 61, "lattice_thermal_diffusivity_mm2_per_s": 5.4, "isochoric_heat_capacity_MJ_per_m3_K": 2.87, "heat_carriers": {"median_free_path_nm": 39, "median_speed_km_per_s": 3.9, "median_lifetime_ps": 9.7, "percent_of_heat_capacity_that_carries_half_the_heat": 1.5}, "heat_carriers_along_the_best_direction": {"median_speed_km_per_s": 3.2, "median_lifetime_ps": 10, "percent_of_heat_capacity_that_carries_half_the_heat": 0.96}, "heat_carriers_along_the_worst_direction": {"median_speed_km_per_s": 2.1, "median_lifetime_ps": 12, "percent_of_heat_capacity_that_carries_half_the_heat": 0.53}, "frequency_below_which_heat_is_carried_cm-1": {"50%": 88, "90%": 281}, "percent_of_heat_by_frequency_cm-1": {"0 to 50": 17, "50 to 100": 41, "100 to 150": 19, "150 to 200": 7, "200 to 250": 3, "250 to 300": 4, "300 to 350": 2, "350 to 400": 2, "over 400": 4}, "percent_of_heat_by_branch": {"1": 18, "2": 31, "3": 24, "4": 9, "5": 2, "6": 1, "7 to 27": 15}, "modes_that_carry_the_most_heat": [{"branch": 3, "at": "q = (1/9, 0, 0)", "equivalent_wavevectors": 2, "frequency_cm-1": 58, "speed_km_per_s": 7.4, "lifetime_ps": 55, "percent_of_heat": 3.5}, {"branch": 3, "at": "q = (0, 1/5, 0)", "equivalent_wavevectors": 2, "frequency_cm-1": 69, "speed_km_per_s": 8.3, "lifetime_ps": 29, "percent_of_heat": 2.5}, {"branch": 3, "at": "q = (0, 0, 1/11)", "equivalent_wavevectors": 2, "frequency_cm-1": 42, "speed_km_per_s": 6.5, "lifetime_ps": 59, "percent_of_heat": 2.4}, {"branch": 3, "at": "q = (0, 1/5, 1/11)", "equivalent_wavevectors": 4, "frequency_cm-1": 71, "speed_km_per_s": 7.9, "lifetime_ps": 16, "percent_of_heat": 1.9}, {"branch": 3, "at": "q = (1/9, 0, −1/11)", "equivalent_wavevectors": 2, "frequency_cm-1": 57, "speed_km_per_s": 6.9, "lifetime_ps": 38, "percent_of_heat": 1.8}, {"branch": 2, "at": "q = (1/9, 1/5, 0)", "equivalent_wavevectors": 4, "frequency_cm-1": 48, "speed_km_per_s": 4.2, "lifetime_ps": 47, "percent_of_heat": 1.7}, {"branch": 2, "at": "q = (0, 1/5, 0)", "equivalent_wavevectors": 2, "frequency_cm-1": 35, "speed_km_per_s": 4.1, "lifetime_ps": 73, "percent_of_heat": 1.6}, {"branch": 3, "at": "q = (1/9, 1/5, −1/11)", "equivalent_wavevectors": 4, "frequency_cm-1": 88, "speed_km_per_s": 7.3, "lifetime_ps": 16, "percent_of_heat": 1.6}], "heat_capacity_weighted_anharmonic_linewidth_percent_of_frequency": 1.1, "cubic_forces_at_classical_thermal_displacements_percent_of_harmonic": 11, "four_phonon_percent_of_heat_carrying_phonons_scattering": 11, "tunnelling_percent_of_conductivity": 2}, "structure": {"cell": {"a": 4.89, "b": 8.124, "c": 4.526, "beta": 96.08}, "sites": [["Cu", "2a", 0, 0, 0], ["As", "4h", 0, 0.334, 0.5], ["O", "4i", 0.3878, 0, 0.7229], ["O", "8j", 0.1623, 0.1807, 0.2749]], "relaxed_in": "r²SCAN", "starting_structure": "a calculated one, made by putting other elements into a structure from the Materials Project or the Crystallography Open Database and relaxing it with the learned potential PET-OMat"}, "ground_state": {"method": "r²SCAN", "program": "dft", "energy_above_hull_meV_per_atom": 0, "magnetic_order": "antiferromagnetic"}, "notes_on_the_results": {"notes": ["The direction of the lowest principal value lies 8° from c.", "The conductivity would be 16% higher without four-phonon scattering, and 1% lower in the relaxation-time approximation.", "Our own correction for the longest sound waves, which phono3py's mesh samples poorly, gives 12% of the conductivity.", "By the fitted force constants, the lowest optical mode at Γ is 123 cm⁻¹, with 79% of its kinetic energy on Cu and 13% on As; and the lowest mode of the waves that double the cell, at q = (0, 0, 1/2), is 35 cm⁻¹, moving the atoms mostly along b, with 60% of its kinetic energy on As and 40% on O (27% on O2 and 13% on O1). Under 40 cm⁻¹ the fit can be off by tens of cm⁻¹, and can hide a weak instability. A mode can be low because its atoms are heavy, so these shares needn't show which atom is held most loosely. But a separate calculation by frozen waves gave 20 cm⁻¹ for the lowest mode of the waves that double the cell. So at least one of the two calculations is off there, and the conductivity may be too.", "A separate calculation of its harmonic spectrum, by frozen waves, found no imaginary mode at its own wavevectors.", "The remaining notes are on the crystal's structure and ground state.", "The crystal's relaxation began in space group P-31m with 9 atoms in the primitive cell, and didn't keep that symmetry.", "Learned potentials relaxed some other structures of this formula and put them higher, and DFT didn't calculate them, so one may still be lower.", "Against the structure on which the magnetic orders were first compared, the lowest one's relaxation strains the crystal by up to 6.8% and shifts atoms by up to 0.12 Å.", "Without a U, the gap in r²SCAN of a compound with moments on an open d shell can be several times too narrow."]}, "run_times": {"this_property": ["Drawing of randomly displaced supercells: 3 s on 4 vCPUs (AMD EPYC).", "r²SCAN single point, 82 runs (spin-polarised): from 17 s (54 atoms, 12 k-points) to 1.9 min (90 atoms, 3×3×3 k-mesh) on 16 vCPUs (AMD EPYC), summing to 47 min.", "PBEsol+U single point, 5 runs (18 atoms, spin-polarised): from 6 s (36 k-points, light settings) to 41 s (224 k-points) on 4 vCPUs (Intel Xeon), summing to 81 s.", "PBEsol+U search for the lowest filling of the orbitals, 2 runs (18 atoms, spin-polarised, light settings): 2 s (18 k-points) and 30 s (20 k-points) on 4 vCPUs (AMD EPYC 9R45).", "PBEsol+U relaxation (18 atoms, 60 k-points, spin-polarised, 7 steps): 43 s on 4 vCPUs (Intel Xeon Platinum 8259CL).", "PBEsol+U single point with band energies, 2 runs (18 atoms, 224 k-points, spin-polarised): 37 s (bands at 129 k-points) and 75 s (bands at 35 k-points) on 4 vCPUs (Intel Xeon).", "PBEsol+U DFPT permittivity and Born charges with their ground state (18 atoms, 90 k-points, 480-point k-mesh for the field's response in a reduced basis, spin-polarised): 2.6 min on one H100 GPU.", "phono3py and FourPhonon, phonon Boltzmann transport with three-phonon scattering and randomly sampled four-phonon processes, after a fit of force constants to given forces (9 atoms, 990 three-phonon q-points): 7.5 min on 16 vCPUs (AMD EPYC).", "Together these used 15 vCPU-hours and 2.6 min of an H100."]}}